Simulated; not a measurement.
{"property": "adsorption energy beyond DFT", "adsorbate": "AlMe3", "adsorbate_name": "trimethylaluminium", "adsorbate_formula": "C3H9Al", "surface": "TiN(111), with a full layer of NH in the places of the next N", "series": ["Adsorption of the methylaluminium chlorides on TiN(111), with a full layer of NH in the places of the next N, changing the number of Cl", "Adsorption of compounds of Al on TiN(111), with a full layer of NH in the places of the next N, changing the ligands", "Adsorption of the compounds MMe3 on TiN(111), with a full layer of NH in the places of the next N, changing the central atom M", "Adsorption of AlMe3 on NHx-ended nitrides, changing the nitride", "Adsorption of AlMe3 on TiN(111), changing how the surface is ended"], "definition": "The energy of the slab with one adsorbate, less those of the relaxed clean slab and the free adsorbate, so that a negative one means binding. It has no zero-point, thermal or spin–orbit term.", "slab": "The slab was cut from the bulk crystal, with 7 atomic layers, of which 4 are Ti. The lowest 3 are held at the bulk's places. A held layer of O covers its back. Its cell has 48 Ti, 48 N, 12 H and 12 O, and one adsorbate on one side, which is 1.08 per nm².", "structures": "A value beyond DFT is from single points on r²SCAN+rVV10's lattice and structures, and not at its own minimum. The structure with the adsorbate is the lowest found in which it stays whole, from poses that learned potentials proposed. Its Al is bonded to 1 N of the surface. Within the slab 1 Ti–H bond formed.", "methods": {"RPA": "Exact exchange and the RPA's correlation on PBEsol's orbitals, with PAW, cutoffs of 570 eV for the orbitals and 200 eV for the response, and the DFT code's own corrections for that cutoff and for the mesh. It takes the whole slab, without spin, in a cell 26 Å high, with a shifted 2×2 mesh, and the free adsorbate in a box. The slab has Fermi–Dirac smearing of 0.1 eV.", "the functionals": "Plane-wave PAW DFT, with a dipole correction and Gaussian smearing of 0.2 eV, extrapolated to none. r²SCAN+rVV10 relaxed the slabs at a cutoff of 570 eV with a shifted 2×2 mesh, and their energies are single points with a shifted 3×3 mesh. rev-vdW-DF2 and vdW-DF2 each relaxed the lowest structure and its references again, with no search of its own (so a looser form may be lower in it) and with the slab scaled to its own lattice, at 510 eV (570 for vdW-DF2). The free adsorbate is in a box, at Γ with 0.01 eV of smearing, relaxed from a conformer that the learned potential OrbMol chose. The DFT code's cutoffs are the middle of a smooth edge, and its single points have its search for lower electronic states. The slab's runs have no spin."}, "known_errors": {"beyond DFT": "This sort of face and adsorbate is unchecked against measurements. In tests of convergence alone, a finer mesh or a higher response cutoff moved the RPA by 0.01 eV (1%) on average.", "the functionals": "This sort of face wasn't checked against measurements. On others r²SCAN+rVV10 mostly bound small adsorbates too strongly, with mean errors of 23% for atoms, radicals and CO on bare metals, 31% for other molecules there and 41% on bare conducting compounds. Against the RPA on its own structures, on Cu, Ru, Mo and TiN, r²SCAN+rVV10 bound molecules more strongly by 0.42 eV on average (44%, in 38 cases), and atoms and radicals by 0.45 eV (12%, in 17). rev-vdW-DF2 did so by 21% and 13%. In 70 random cases, two searches that were at least as thorough as this one differed by over 0.05 eV in five (by up to 1.2 eV, or about 50%), and in a sixth only one of them found a minimum with the molecule whole. So a lower structure is missed in a few per cent or more. In 25 cases, 1.3 to 2 times the area moved the energy by 0.02 eV on average (1%), and 0.19 at most. On ten metallic faces two more held layers moved CO's and O's energies by 0.06 eV on average (2%), and by 0.13 at most."}, "notes": ["The full, ordered layer is an idealised ending.", "The energies count from a single molecule, but its vapour can be largely dimers or larger clusters, from which it would bind less strongly."], "adsorption_energy_eV": {"RPA": -0.74, "r²SCAN+rVV10": -1.0, "rev-vdW-DF2": -0.8, "vdW-DF2": -0.47}, "agreement": "All the methods agree on the sign.", "structure": {"about": "In Å, from the slab's nearest atom, with z along the outward normal.", "cell_ang": [[10.347, 0.0, 0.0], [-5.174, 8.961, 0.0], [0.0, 0.0, 31.0]], "adsorbate": ["Al -0.36 2.68 1.21", "C 1.29 3.54 1.96", "H 2.24 3.08 1.68", "H 1.23 3.46 3.05", "H 1.38 4.62 1.75", "C -1.95 3.67 1.93", "H -1.94 4.76 1.81", "H -1.89 3.51 3.01", "H -2.94 3.31 1.64", "C -0.49 0.82 1.91", "H -1.32 0.19 1.57", "H 0.42 0.21 1.86", "H -0.67 0.96 2.99"], "nearest_atoms_of_the_slab": ["H 0.00 0.00 0.00", "H -2.52 4.41 0.01", "N 0.03 2.88 -0.78", "H 0.89 3.31 -0.38", "H 2.65 4.48 0.03", "H -2.57 1.41 0.04", "H 2.60 1.44 0.04", "H 0.04 5.86 0.03", "H -2.53 -1.55 0.04", "H -5.15 2.95 0.04", "N -2.56 4.45 -1.01", "N 0.04 -0.07 -1.01", "N 2.61 4.43 -0.98", "N -2.55 1.45 -0.98", "N 2.62 1.45 -0.97", "H -2.56 7.41 0.03", "N -2.55 -1.54 -0.98", "N 0.03 5.93 -0.98", "N -5.14 2.94 -0.98", "Ti -1.66 2.95 -2.00", "Ti -1.69 -0.05 -2.06", "Ti 0.90 1.42 -2.05", "H 0.03 -3.04 0.03", "Ti 0.90 4.48 -2.11"]}, "run_times": ["the RPA on PBEsol's orbitals, in the DFT code, 2 runs (120 to 133 atoms): 188 to 194 s each on one H200.", "the RPA on PBEsol's orbitals, for the free adsorbate, in the DFT code (13 atoms): 27 s on one H100."]}